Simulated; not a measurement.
{"title": "On amorphous GaF₃, one Ga atom takes 1 hfac in exchange for the surface's halide", "sort": "ligand exchange", "process": "A model of a step in thermal atomic layer etching. Materials and reagents are varied systematically, so this pair needn't be a known or workable etch.", "surface": "amorphous GaF₃. The reacting atom is one of the top Ga atoms, chosen for its low coordination. It starts with 5 F as neighbours, of which 1 F is terminal.", "notation": "Each energy is that of its equation's right side less the left, so it's negative where energy is released. What isn't in square brackets is a gas. hfac is hexafluoroacetylacetonate.", "series": [{"series": "On fluorides and fluorinated surfaces, a metal atom takes 1 hfac in exchange for the surface's halide", "what_changes": "the surface", "here": "amorphous GaF₃"}, {"series": "On surfaces of GaF₃, a metal atom takes 1 hfac in exchange for the surface's halide", "what_changes": "the face or the site", "here": "amorphous GaF₃"}, {"series": "On amorphous GaF₃, one Ga atom takes 1 of an anionic ligand in exchange for the surface's halide", "what_changes": "the ligand", "here": "hfac"}, {"series": "On amorphous GaF₃, one Ga atom takes one hfac after another", "what_changes": "their number", "here": 1}], "method": {"slab": "The slab is the lowest of 16 melts that were quenched within about 25 ps by the learned potential PET-MAD with D3(BJ). Both its sides were relaxed in r²SCAN+rVV10 before its lowest atoms were held. For this record DFT relaxed all but the 37 held atoms of the slab's 96 (Ga₂₄F₇₂), in a periodic cell of 11.80 by 11.80 Å at 90° (1.39 nm²) that is 30 Å high.", "dft": "Plane-wave PAW DFT in our DFT code, with a cutoff of 570 eV (around which the plane waves fade out), the Γ point alone, Gaussian smearing of 0.02 eV and a dipole correction. Each gas is one molecule in a box, at the same cutoff. Structures were converged on r²SCAN+rVV10's own forces, to 0.03 eV/Å unless a doubt says otherwise, by our optimiser, in which a learned potential only chooses the next point. Each energy is then a single point with a search for lower electronic states, magnetic ones included. The values in HSE06-D3(BJ), rev-vdW-DF2, RPBE and ωB97M-V are such single points on r²SCAN+rVV10's structures, and not those methods' own minima or saddles. RPBE has no dispersion term, so can put a state that dispersion binds, as it does a large adsorbed molecule, far too high.", "search": "Each changed surface was searched with the potential PET-MAD-S 1.6, learned from r²SCAN without spin, with D3(BJ) added, in 144 to 672 relaxations from random starts, short hot dynamics, ligands placed anew and hops of anions. Only forms in which every ligand is whole and bonded to the reacting atom, and no other metal atom has moved by over 1.6 Å, were counted. Those counts include a deeper search, from new starts and with more moves of anions, for the surface without its Ga atom and 3 F. The vacancy was also searched without the limit on moves. Molecules' shapes and spins were searched with the learned potential OrbMol-v2. DFT relaxed the lowest one or few of each, and its own lowest is given. A lower form may exist."}, "known_errors": ["This sort missed our check against the temperatures at which chlorosilanes and TiCl₄ begin to etch fluoride powders, which tests only an order. Over 17 cases, the energy of an atom's whole removal from one flat face in r²SCAN+rVV10 put 28 of 38 like pairs (74%) in the measured order, where the mark was 75% and chance gives 50%. Those cases rest on seven slabs, and no other ligand or sort of surface was tested.", "A search with twice the effort and another seed led DFT to a form of one of the changed surfaces over 0.1 eV lower in 11 of 46 repeated cases (by up to 1.33 eV). Those repeats were made without any deeper search. On halides, slabs with 1.5 to 2.1 times the atoms changed 12 cases' energies by 0.076 eV on average (2.1% of their mean size), and by at most 0.22. VASP, on the same structures and where it found the same total moments, changed 26 cases' energies by 0.035 eV on average (1.3% of their mean size), and by at most 0.18. A finer k-mesh changed 24 cases' energies by 0.007 eV on average (0.2% of their mean size), and by at most 0.08.", "With two or more ligands on the atom, one search alone can miss a far lower form. ", "Molecules and crystals passed our check of the changes between like cases, against measured or tabulated enthalpies, which include the vibrations that these energies lack. r²SCAN+rVV10's mean errors, with their shares of the enthalpies' mean size, were 0.17 eV (5%) for 19 sublimations of halides, 0.10 eV (9%) for 13 gaseous dimers and adducts, 0.31 eV (33%) for 9 gas reactions that each exchange two to four F for Cl (half of it from InF₃ alone) and 0.33 eV (35%) for 4 reactions that form gaseous acetylacetonates. In the first two groups its values mostly lie above the enthalpies. On r²SCAN+rVV10's structures the four shares were 4, 8, 50 and 52% in HSE06-D3(BJ); 11, 10, 39 and 46% in rev-vdW-DF2; 43, 42, 41 and 53% in RPBE; 4, 5, 35 and 24% in ωB97M-V.", "Energies are electronic ones, extrapolated to no smearing, with no zero-point, thermal or entropy terms and no spin–orbit coupling. They hold for this slab and coverage, and the slab's size wasn't varied for this case.", "These are differences between minima. No barrier was calculated, nor any decomposition of the ligands, and each gas is the one written molecule, though some would condense or form larger ones."], "doubts": ["An amorphous surface has many unlike sites, and this is one site of one small model."], "values": [{"quantity": "energy to take up the last ligand from its acid", "definition": "[the starting surface] + Hhfac → [the surface with 1 hfac on its Ga atom and 1 F fewer] + HF", "eV": {"r²SCAN+rVV10": -0.75, "HSE06-D3(BJ)": -0.65, "rev-vdW-DF2": -0.55, "RPBE": 0.03, "ωB97M-V": -0.76}, "agreement": "The 4 methods with dispersion agree on the sign, and span 0.21 eV, or 28% of r²SCAN+rVV10's value."}, {"quantity": "energy for the atom to leave with its ligands", "definition": "[the surface with 1 hfac on its Ga atom and 1 F fewer] → [the surface without its Ga atom and 3 F] + GaF₂(hfac)", "eV": {"r²SCAN+rVV10": 3.0, "HSE06-D3(BJ)": 2.61, "rev-vdW-DF2": 2.33, "RPBE": 1.16, "ωB97M-V": 2.91}, "agreement": "The 4 methods with dispersion agree on the sign, and span 0.67 eV, or 22% of r²SCAN+rVV10's value. RPBE, without dispersion, has the same sign as r²SCAN+rVV10."}, {"quantity": "energy for the atom to leave as its plain halide", "definition": "[the starting surface] → [the surface without its Ga atom and 3 F] + GaF₃", "eV": {"r²SCAN+rVV10": 3.1, "HSE06-D3(BJ)": 2.78, "rev-vdW-DF2": 2.46, "RPBE": 1.69, "ωB97M-V": 2.98}, "agreement": "The 4 methods with dispersion agree on the sign, and span 0.64 eV, or 21% of r²SCAN+rVV10's value. RPBE, without dispersion, has the same sign as r²SCAN+rVV10."}, {"quantity": "energy of the whole removal from this site", "definition": "[the starting surface] + Hhfac → [the surface without its Ga atom and 3 F] + GaF₂(hfac) + HF", "eV": {"r²SCAN+rVV10": 2.25, "HSE06-D3(BJ)": 1.96, "rev-vdW-DF2": 1.77, "RPBE": 1.18, "ωB97M-V": 2.14}, "agreement": "The 4 methods with dispersion agree on the sign, and span 0.48 eV, or 21% of r²SCAN+rVV10's value. RPBE, without dispersion, has the same sign as r²SCAN+rVV10."}, {"quantity": "energy of the vacancy's healing", "definition": "[the surface without its Ga atom and 3 F] → [the surface without its Ga atom and 3 F, with its other metal atoms free to change sites]", "eV": {"HSE06-D3(BJ)": 0.04, "rev-vdW-DF2": -0.03, "RPBE": 0.35}}], "notes": ["The energies of leaving and removal are to the vacancy at the atom's own site. Adding the energy of healing gives them once its neighbours have moved."], "states": {"about": "All of these are r²SCAN+rVV10's, unless a key names another method. An atom's number is its place in the cell, and a bonded neighbour is any atom within about 1.3 times the sum of the covalent radii. A slab's gap and edges are those of the whole thin slab at its k-points, surface states and underside included, so they aren't the material's own. Where a molecule has no bound empty level, its LUMO is a state of its box. The dipole is the whole cell's, and is positive where its positive end is on top. Numbers differ from state to state. Positions are those of the reacting atom, its ligands and their bonded neighbours, or of the atoms around a vacancy, with the vacuum along +z.", "each": [{"state": "the starting surface", "formula": "Ga₂₄F₇₂", "bonded_neighbours_Å": {"Ga78": "F61 1.71, F7 1.83, F3 1.85, F26 1.97, F21 2.09"}, "bonds_that_tie_it_to_the_surface_Å": {"Ga78": [1.83, 1.85, 1.97, 2.09]}, "bader_charges_e": {"Ga78": 2.18}, "gap_eV": {"r²SCAN+rVV10": 4.3, "HSE06-D3(BJ)": 5.83}, "band_edges_from_the_vacuum_eV": {"r²SCAN+rVV10": {"highest_filled": -9.67, "lowest_empty": -5.37}, "HSE06-D3(BJ)": {"highest_filled": -10.86, "lowest_empty": -5.03}}, "dipole_e_Å": -0.21, "positions_Å": "F3 10.85 13.20 14.42; F7 8.50 12.63 12.60; F21 9.53 10.95 14.22; F26 8.63 14.87 13.99; F61 8.07 12.76 15.72; Ga78 9.02 12.97 14.32"}, {"state": "the surface with 1 hfac on its Ga atom and 1 F fewer", "formula": "Ga₂₄C₅HO₂F₇₇", "other_starts_relaxed_by_dft_lie_higher_by_eV": [0.0, 0.01, 0.01], "bonded_neighbours_Å": {"Ga77": "F60 1.87, F3 1.89, F25 1.98, F20 2.12, O96 1.91, O108 1.91"}, "bonds_that_tie_it_to_the_surface_Å": {"Ga77": [1.87, 1.89, 1.98, 2.12]}, "ligands'_bonds_to_metal_atoms_Å": ["hfac: O96–Ga77 1.91, O108–Ga77 1.91"], "rise_from_its_starting_place_Å": 0.15, "bader_charges_e": {"Ga77": 2.17, "O96": -1.19, "O108": -1.19, "sum over the ligands": -0.63}, "gap_eV": {"r²SCAN+rVV10": 3.6, "HSE06-D3(BJ)": 4.46}, "band_edges_from_the_vacuum_eV": {"r²SCAN+rVV10": {"highest_filled": -8.21, "lowest_empty": -4.61}, "HSE06-D3(BJ)": {"highest_filled": -8.73, "lowest_empty": -4.27}}, "dipole_e_Å": 0.46, "positions_Å": "F3 10.78 13.19 14.29; F20 9.50 10.89 14.30; F25 8.46 14.82 14.16; F60 8.54 12.66 12.65; Ga77 8.92 12.92 14.47; O96 9.33 13.13 16.32; C97 8.62 12.75 17.30; C98 9.30 12.99 18.65; F99 9.55 14.29 18.81; F100 8.54 12.57 19.67; F101 10.46 12.33 18.69; C102 7.36 12.16 17.25; C103 6.73 11.97 16.03; C104 5.35 11.30 15.98; F105 5.44 10.16 15.29; F106 4.47 12.10 15.36; F107 4.88 11.03 17.20; O108 7.16 12.28 14.88; H109 6.87 11.86 18.16"}, {"state": "Hhfac", "formula": "C₅H₂O₂F₆", "bonded_neighbours_Å": {"H1": "O14 1.01"}, "bader_charges_e": {"H1": 0.65, "O14": -1.16}}, {"state": "HF", "formula": "HF", "bonded_neighbours_Å": {"H1": "F2 0.92"}, "bader_charges_e": {"H1": 0.72, "F2": -0.72}}, {"state": "the surface without its Ga atom and 3 F", "formula": "Ga₂₃F₆₉", "other_starts_relaxed_by_dft_lie_higher_by_eV": [0.23, 0.3, 0.41, 0.44], "bonded_neighbours_Å": {"F7": "Ga89 1.86, Ga78 1.90", "Ga89": "F20 1.72, F7 1.86, F27 1.88, F69 1.89, F19 1.99", "F20": "Ga89 1.72", "Ga85": "F19 1.84, F14 1.89, F2 1.89, F27 1.91, F42 1.91, F36 1.92", "F58": "Ga88 1.86, Ga91 2.01", "Ga88": "F58 1.86, F56 1.89, F51 1.90, F52 1.90, F45 1.91, F43 1.96", "Ga92": "F10 1.86, F34 1.87, F14 1.88, F21 1.88, F68 1.89, F35 1.91", "Ga91": "F3 1.72, F35 1.82, F56 1.90, F9 1.92, F58 2.01"}, "gap_eV": {"r²SCAN+rVV10": 4.92, "HSE06-D3(BJ)": 6.46}, "dipole_e_Å": 0.08, "positions_Å": "F7 -3.28 12.75 12.70; F20 -2.81 10.22 14.37; F58 -3.28 16.38 13.69; Ga85 0.28 12.53 12.82; Ga88 -4.76 16.15 12.58; Ga89 -2.33 11.18 13.03; Ga91 -2.24 17.69 12.59; Ga92 -0.26 15.35 10.89"}, {"state": "GaF₂(hfac)", "formula": "GaC₅HO₂F₈", "bonded_neighbours_Å": {"Ga1": "F3 1.73, F2 1.73, O4 1.90, O16 1.90"}, "bader_charges_e": {"Ga1": 2.08, "F2": -0.72, "F3": -0.72, "O4": -1.2, "O16": -1.2}, "homo_lumo_gap_eV": {"r²SCAN+rVV10": 3.55, "HSE06-D3(BJ)": 4.41}, "positions_Å": "Ga1 7.55 7.58 7.73; F2 7.73 7.14 6.08; F3 6.10 7.23 8.61; O4 7.96 9.42 7.93; C5 8.98 9.84 8.56; C6 9.08 11.37 8.57; F7 9.18 11.82 7.31; F8 7.99 11.90 9.12; F9 10.15 11.80 9.25; C10 9.95 9.09 9.21; C11 9.91 7.70 9.24; C12 11.01 6.92 9.97; F13 10.47 6.18 10.94; F14 11.92 7.73 10.52; F15 11.63 6.11 9.12; O16 9.04 6.94 8.72; H17 10.76 9.59 9.71"}, {"state": "GaF₃", "formula": "GaF₃", "bonded_neighbours_Å": {"Ga1": "F4 1.72, F2 1.72, F3 1.72"}, "bader_charges_e": {"Ga1": 2.07, "F4": -0.69}}, {"state": "the surface without its Ga atom and 3 F, with its other metal atoms free to change sites", "formula": "Ga₂₃F₆₉", "other_starts_relaxed_by_dft_lie_higher_by_eV": [0.0, 0.36, 0.37, 0.51], "bonded_neighbours_Å": {"F3": "Ga85 1.89, Ga89 1.92", "F7": "Ga89 1.87, Ga78 1.89", "Ga89": "F20 1.72, F7 1.87, F36 1.90, F3 1.92, F69 1.92", "F20": "Ga89 1.72", "F58": "Ga88 1.88, Ga91 1.97", "Ga88": "F58 1.88, F51 1.88, F56 1.90, F45 1.91, F52 1.92, F43 1.93", "Ga79": "F36 1.85, F32 1.90, F48 1.90, F33 1.91, F19 1.94, F27 2.00", "Ga92": "F34 1.86, F10 1.87, F21 1.87, F14 1.88, F68 1.88, F35 1.92"}, "gap_eV": {"r²SCAN+rVV10": 4.79, "HSE06-D3(BJ)": 6.33}, "dipole_e_Å": 0.28}]}, "run_times": ["r²SCAN+rVV10 relaxation in our DFT code, with the learned potential PET-MAD choosing the steps, 15 runs (92 to 109 atoms): 38 to 677 s each on 16 vCPUs (AMD EPYC, Intel Xeon).", "r²SCAN+rVV10 single point in our DFT code, with a search for lower electronic states, 15 runs (92 to 109 atoms): 47 to 169 s each on 16 vCPUs (AMD EPYC, Intel Xeon).", "search for low forms with the learned potential PET-MAD and D3(BJ), 6 runs (92 to 109 atoms): 1,120 to 5,409 s each on 16 vCPUs (AMD EPYC, Intel Xeon).", "rev-vdW-DF2 single point in our DFT code, with a search for lower electronic states, 4 runs (92 to 109 atoms): 33 to 155 s each on 16 vCPUs (AMD EPYC, Intel Xeon).", "RPBE single point in our DFT code, with a search for lower electronic states, 4 runs (92 to 109 atoms): 45 to 85 s each on 16 vCPUs (Intel Xeon, Intel Xeon 6975P-C).", "HSE06-D3(BJ) single point in our DFT code, with a search for lower electronic states, 4 runs (92 to 109 atoms): 14 to 22 s each on one H100.", "ωB97M-V single point in our DFT code, with a search for lower electronic states, 4 runs (92 to 109 atoms): 26 to 51 s each on one H100.", "search for a molecule's low forms with the learned potential OrbMol-v2, 4 runs (2 to 17 atoms): 16 to 84 s each on 8 vCPUs (AMD EPYC).", "r²SCAN+rVV10 relaxation of a molecule in our DFT code, with the learned potential OrbMol-v2 choosing the steps, 4 runs (2 to 17 atoms): 12 to 53 s each on 16 vCPUs (AMD EPYC).", "r²SCAN+rVV10 single point of a molecule in our DFT code, with a search for lower electronic states, 2 runs (15 to 17 atoms): 29 to 43 s each on 16 vCPUs (AMD EPYC).", "rev-vdW-DF2 single point of a molecule in our DFT code, with a search for lower electronic states, 2 runs (15 to 17 atoms): 20 to 36 s each on 16 vCPUs (AMD EPYC).", "RPBE single point of a molecule in our DFT code, with a search for lower electronic states, 2 runs (15 to 17 atoms): 13 to 22 s each on 16 vCPUs (AMD EPYC).", "HSE06-D3(BJ) single point of a molecule in our DFT code, with a search for lower electronic states, 2 runs (15 to 17 atoms): 11 to 19 s each on one H200.", "ωB97M-V single point of a molecule in our DFT code, with a search for lower electronic states, 2 runs (15 to 17 atoms): 22 to 24 s each on one H200.", "r²SCAN+rVV10 single point of a molecule in our DFT code, with a search for lower electronic states, 2 runs (2 to 4 atoms): 29 to 32 s each on 8 vCPUs (AMD EPYC).", "rev-vdW-DF2 single point of a molecule in our DFT code, with a search for lower electronic states, 2 runs (2 to 4 atoms): 18 to 20 s each on 8 vCPUs (AMD EPYC).", "RPBE single point of a molecule in our DFT code, with a search for lower electronic states, 2 runs (2 to 4 atoms): 9 to 10 s each on 8 vCPUs (AMD EPYC).", "HSE06-D3(BJ) single point of a molecule in our DFT code, with a search for lower electronic states, 2 runs (2 to 4 atoms): 19 to 23 s each on 8 vCPUs (AMD EPYC).", "ωB97M-V single point of a molecule in our DFT code, with a search for lower electronic states, 2 runs (2 to 4 atoms): 61 to 66 s each on 8 vCPUs (AMD EPYC)."]}